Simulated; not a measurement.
{"formula": "Cd2SnSiAs4", "space_group": "I-4", "property": "Bader charges", "method": {"name": "r²SCAN+rVV10, with Bader's analysis of the density", "program": "our DFT code", "known_error": "In our tests on over 100 crystals, our DFT code's and VASP's mean charges of an element differed by 0.01 e in the median, and by about 0.3 e at most, in perchlorates, where our DFT code's match a calculation with all the electrons."}, "notes": ["A Bader charge is not an oxidation state: in a salt it's usually smaller, and in an alloy it also counts how the atoms share the space.", "Our own script averages the atoms' charges, and gives any maximum of the density on a bond between two like atoms of a non-metal or metalloid to those atoms.", "The values leave out spin–orbit coupling."], "caution": "The crystal's structure or ground state is in some doubt; see the notes after the results.", "values": {"mean_charges_e": {"Cd": 0.56, "Sn": 0.84, "Si": 1.39, "As": -0.84}, "mean_basin_volumes_Å3": {"Cd": 23.0, "Sn": 24.7, "Si": 13.5, "As": 30.5}}, "structure": {"cell": {"a": 5.999, "c": 11.454}, "sites": [["Cd", "2a", 0, 0, 0], ["Cd", "2c", 0, 0.5, 0.25], ["Sn", "2b", 0, 0, 0.5], ["Si", "2d", 0, 0.5, 0.75], ["As", "8g", 0.228, 0.2697, 0.6333]], "relaxed_in": "r²SCAN+rVV10", "starting_structure": "a calculated one, made by putting other elements into a structure from the Materials Project or the Crystallography Open Database and relaxing it with the learned potential PET-OMat"}, "ground_state": {"method": "r²SCAN+rVV10", "program": "our DFT code", "energy_above_hull_meV_per_atom": 2, "magnetic_order": "none"}, "notes_on_the_results": {"notes": ["The remaining notes are on the crystal's structure and ground state.", "At its size, the gap in r²SCAN+rVV10 is typically 20 to 40% too narrow, by our tests, and can be under half the real one."]}, "run_times": {"this_property": ["Our DFT code, r²SCAN+rVV10 single point with Bader charges (8 atoms, 200 k-points): 19 s on 4 vCPUs (AMD EPYC)."]}}